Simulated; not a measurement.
{"material": "amorphous InGaZnO₄", "defect": "Pb in place of In", "method": "These results are calculated by density functional theory, in the hybrid HSE06 unless a key names another functional. The film is modelled by 6 periodic cells, with no surface, which were chosen from 8 for a low energy and a wide gap. First the learned potential PET-MAD-S 1.6 quenched them from the melt at about 60 K/ps, with springs to keep hot anions from pairing. r²SCAN then aged each by keeping whichever of over 100 local disturbances lowered it, and r²SCAN+rVV10 relaxed it to zero stress. Plain r²SCAN then relaxed its atoms once more. Each site is a random In atom of a cell. The film only relaxes about the defect, and isn't melted or annealed with it, so an impurity that was there during growth may be bonded otherwise. Our plane-wave PAW DFT code relaxed each charge at fixed volume and spin, first in r²SCAN (500 eV) from distorted starts and from the neighbouring charges' structures, and then in HSE06 (450 eV) from the best of those, at the k-point (¼, ¼, ¼), with Γ too for the band edges. Spin–orbit coupling and zero-point motion are left out. Charged cells have Kumagai and Oba's correction, and vertical levels that of Gake et al., both in our own code, with the film's dielectric constants from perturbation theory in r²SCAN, at Γ in one to three of its cells.", "known_error": "In our tests, mostly on vacancies, H and main-group guests in oxides and nitrides, a site's thermodynamic level in HSE06 moved by 0.05 eV in VASP at the same structures (root mean square), by 0.2 in a cell four times as large, and by 0.2 with 60% more starts, which moved a mean of six sites by 0.1. Most hardly moved, and a few by 1 eV or more. Those starts moved HSE06's vertical levels by 0.4 eV, and formation energies in both HSE06 and r²SCAN by 0.2, apart from two sites in Si₃N₄. Where we compared them, HSE06's gaps of such cells lay from about 1.5 eV under measured ones (SiO₂ and AlN) to about 1 over (Nb₂O₅), so whether a level near an edge is in a real film's gap isn't settled.", "check_against_measurements": "In HSE06, eleven vertical levels in amorphous oxides were 0.9 eV from measured absorption, photoemission and detrapping energies (root mean square), which misses our bar of 0.6, though an absorption also has the attraction that these leave out. The error in a change was 1.2 eV, against 2.1 for predicting none. HSE06's thermodynamic levels in two silicate glasses failed against redox potentials in melts: under 80% of pairs were in order, and changes were worse than predicting none. A melt compensates each charge and these cells don't, and the errors follow the defect's charge, by about 1 eV for each unit.", "definitions": "A level is the Fermi level at which two relaxed charges are equal in energy, whatever barrier lies between them. A vertical level keeps the atoms of its first charge, and has no attraction between electron and hole. Each method's edges are its own highest filled and lowest empty levels of the same cell with nothing added. They can be tail states, and they and the film's own traps can lie on the miscoordinated atoms that a fast quench leaves. U is the level at which a charge gains an electron less that at which it loses one. It is given only at sites where every carrier is on or beside the defect, and the spin on the Pb changes in both steps with no bond between anions made or broken, so its mean needn't be the difference of the mean levels. A carrier counts as spread if under about half of it lies in a sphere of 15 atoms' volume. So small a cell can't hold a shallow, hydrogen-like state. A state with no unpaired electron is spin-restricted. Each method has its own state of each charge, which is the lowest that it found, except that one with a spread carrier has to be 0.7 eV lower to count, and one with a carrier trapped elsewhere 0.5 eV. Charges that weren't tried can be lower, as the film itself can trap further carriers. A bond is any contact within 0.45 Å of the covalent radii's sum that no third atom bridges at over 80°. Formation energies have the Fermi level at the method's own valence edge, and exchange atoms with fcc Pb and tetragonal In. They leave out what the glass itself gained, where undoing the defect shows a gain. If the Pb held all the change, its formal valence would be the charge plus 3. An atom's spin or share is that in its Voronoi cell.", "charges_tried": ["+1", "0", "−1"], "site": "1 of 6", "place_angstrom": [0.57, 8.9, 2.4], "bonds_of_the_In_that_was_there_in_r2scan": "O at 2.09, O at 2.13, O at 2.17, O at 2.20, O at 2.25 Å", "the_host_cells_atoms_by_number_of_bonds_in_r2scan": {"Ga": {"4": 6, "5": 8, "6": 1}, "In": {"5": 6, "6": 9}, "O": {"2": 1, "3": 20, "4": 38, "5": 1}, "Zn": {"4": 11, "5": 3, "6": 1}}, "structure_before_relaxing_made_from_the_r2scan_host": {"lattice_angstrom": [[10.942, -0.154, -0.306], [-0.154, 10.827, 0.158], [-0.302, 0.157, 10.75]], "positions_angstrom": {"Ga1": [3.92, 10.62, 8.98], "Ga2": [4.67, 2.75, 1.48], "Ga3": [8.18, 0.43, 5.32], "Ga4": [5.01, 9.77, 6.33], "Ga5": [0.41, 10.18, 9.8], "Ga6": [4.98, 7.7, 8.51], "Ga7": [7.88, 6.59, 10.1], "Ga8": [2.89, 10.76, 1.01], "Ga9": [5.82, 5.01, 3.67], "Ga10": [0.45, 5.38, 10.34], "Ga11": [8.26, 3.6, 6.56], "Ga12": [8.92, 6.56, 2.73], "Ga13": [6.26, 7.88, 3.9], "Ga14": [7.44, 6.81, 6.64], "Ga15": [8.37, 9.06, 1.46], "In16": [-0.2, 1.94, 5.29], "In17": [5.55, 2.37, 5.08], "In18": [5.66, 10.84, 2.97], "In19": [5.35, 5.43, 0.11], "In20": [1.69, 7.91, 7.05], "In21": [1.86, 0.28, 6.72], "In22": [2.35, 1.67, 3.27], "In23": [3.07, 6.03, 2.58], "In24": [0.12, 4.09, 2.6], "In25": [2.75, 7.51, -0.29], "In26": [2.45, 4.02, 5.53], "In27": [7.82, 9.44, 8.82], "In28": [8.68, 3.73, 10.2], "In29": [10.15, 1.23, 0.97], "O30": [9.84, 9.07, 9.24], "O31": [10.08, 5.34, 3.38], "O32": [4.79, 6.64, 4.02], "O33": [7.09, 9.92, 10.76], "O34": [3.82, 6.34, 9.24], "O35": [3.52, 3.52, 7.54], "O36": [9.29, 3.31, 8.1], "O37": [1.39, 9.42, 11.23], "O38": [9.79, 8.13, 3.26], "O39": [4.58, 4.26, 5.17], "O40": [9.6, 5.67, 9.81], "O41": [1.33, 4.12, 9.21], "O42": [6.87, 3.57, 4.03], "O43": [8.33, 0.29, 7.45], "O44": [0.33, 1.56, 7.42], "O45": [2.93, 1.9, 1.26], "O46": [1.66, 6.07, 0.93], "O47": [4.3, 7.04, 1.15], "O48": [4.81, 9.42, 4.46], "O49": [6.53, 3.07, 7.01], "O50": [3.78, 11.0, 7.17], "O51": [2.11, 4.25, 3.4], "O52": [8.77, 2.26, 5.42], "O53": [2.21, -0.34, 2.62], "O54": [9.93, 10.03, 1.48], "O55": [2.04, 1.89, 5.3], "O56": [8.43, 5.36, 6.09], "O57": [6.29, 0.52, 5.81], "O58": [7.02, 4.96, 10.36], "O59": [2.82, 0.84, 9.75], "O60": [5.72, 6.28, 7.21], "O61": [6.14, 7.41, 10.08], "O62": [4.22, 3.69, 10.53], "O63": [6.76, 8.94, 2.45], "O64": [2.45, 5.96, 6.43], "O65": [1.06, 6.87, 9.0], "O66": [7.18, 8.17, 5.47], "O67": [4.83, 4.52, 2.15], "O68": [5.95, 9.24, 7.88], "O69": [6.26, 1.79, 1.43], "O70": [7.18, 6.3, 3.23], "O71": [4.48, 1.68, 3.42], "O72": [1.47, 9.47, 5.53], "O73": [0.13, 1.08, 10.25], "O74": [8.47, 7.42, 11.72], "O75": [7.66, 0.65, 3.5], "O76": [-0.36, 7.47, 6.56], "O77": [9.75, 10.63, 5.23], "O78": [3.97, 8.96, 9.68], "O79": [1.44, 9.65, 8.36], "O80": [11.18, 1.84, 2.84], "O81": [5.44, 1.08, 9.13], "O82": [4.58, 10.18, 1.33], "O83": [0.31, 4.06, 5.92], "O84": [2.0, 7.68, 3.3], "O85": [8.15, 7.33, 8.29], "O86": [9.11, 3.06, 1.6], "O87": [3.84, 8.24, 6.88], "O88": [8.72, 1.49, -0.64], "O89": [0.32, 3.55, 0.58], "Zn90": [0.23, 3.51, 7.78], "Zn91": [1.79, 2.4, -0.31], "Zn92": [9.68, 1.3, 8.42], "Zn93": [5.19, 4.44, 7.19], "Zn94": [7.72, 2.47, 2.73], "Zn95": [6.65, 0.99, 10.67], "Zn96": [2.66, 5.19, 8.29], "Zn97": [6.65, 1.21, 7.69], "Zn98": [10.31, 8.85, 5.02], "Zn99": [5.57, 8.6, 0.63], "Zn100": [10.29, 5.62, 5.32], "Zn101": [4.0, 2.49, 9.1], "Zn102": [2.89, 9.17, 4.14], "Zn103": [4.2, 6.64, 5.83], "Zn104": [10.15, 7.34, 8.29], "Pb105": [0.57, 8.9, 2.4]}}, "gap_in_hse06_ev": 2.77, "gap_in_r2scan_ev": 1.57, "levels": [{"charges": "+1/0", "above_valence_edge_in_hse06_ev": 1.67, "below_conduction_edge_in_hse06_ev": 1.1, "above_valence_edge_in_r2scan_ev": 0.75}, {"charges": "0/−1", "above_valence_edge_in_hse06_ev": 1.56, "below_conduction_edge_in_hse06_ev": 1.21, "above_valence_edge_in_r2scan_ev": 0.8}, {"charges": "+1/−1", "above_valence_edge_in_hse06_ev": 1.62, "below_conduction_edge_in_hse06_ev": 1.15, "above_valence_edge_in_r2scan_ev": 0.78}], "vertical_levels": [{"from_charge": "+1", "to_charge": "0", "above_valence_edge_in_hse06_ev": 2.79, "below_conduction_edge_in_hse06_ev": -0.02, "notes_on_hse06": ["Here it lies within the conduction band."]}, {"from_charge": "0", "to_charge": "+1", "above_valence_edge_in_hse06_ev": 0.48, "below_conduction_edge_in_hse06_ev": 2.29}, {"from_charge": "0", "to_charge": "−1", "above_valence_edge_in_hse06_ev": 2.64, "below_conduction_edge_in_hse06_ev": 0.13}, {"from_charge": "−1", "to_charge": "0", "above_valence_edge_in_hse06_ev": 0.33, "below_conduction_edge_in_hse06_ev": 2.44}], "u_by_charge_in_hse06_ev": {"0": -0.11}, "states_in_hse06": [{"charge": "+1", "unpaired_electrons": 0, "lowest_of_the_charges_tried_at_fermi_levels": "below 1.62 eV", "formation_energy_in_r2scan_ev": 1.14, "correction_included_in_hse06_ev": 0.2, "bonds_of_the_added_Pb": "O at 2.07, O at 2.13, O at 2.16, O at 2.16, O at 2.31 Å", "unpaired_electrons_tried_in_either_method": [0], "starts": {"HSE06": 1, "r²SCAN": 13}, "largest_force_ev_per_angstrom": 0.021, "relaxed_positions_of_atoms_that_moved_over_0.15_angstrom": {"O66": [7.53, 8.09, 5.36], "O72": [1.63, 9.52, 5.5], "Zn98": [9.6, 8.69, 5.14]}}, {"charge": "0", "unpaired_electrons": 1, "carriers": "on or beside the defect", "formation_energy_in_r2scan_ev": 1.89, "bonds_of_the_added_Pb": "O at 2.23, O at 2.27, O at 2.33, O at 2.40, O at 2.42 Å", "atoms_with_most_spin": [{"atom": "O84", "spin": 0.32, "from_the_added_atom_angstrom": 2.2, "bonds": "Zn at 1.95, In at 2.10, Pb at 2.23 Å"}, {"atom": "Pb105", "spin": 0.25}, {"atom": "O54", "spin": 0.12, "from_the_added_atom_angstrom": 2.3, "bonds": "Ga at 1.84, In at 2.03, Pb at 2.27 Å"}, {"atom": "O38", "spin": 0.12, "from_the_added_atom_angstrom": 2.4, "bonds": "Ga at 1.86, Zn at 1.95, Ga at 2.14, Pb at 2.40 Å"}], "other_minima": [{"uncorrected_energy_over_this_in_hse06_ev": 0.35, "unpaired_electrons": 1}], "unpaired_electrons_tried_in_either_method": [1], "starts": {"HSE06": 2, "r²SCAN": 17}, "largest_force_ev_per_angstrom": 0.017, "relaxed_positions_of_atoms_that_moved_over_0.15_angstrom": {"In20": [1.63, 7.99, 6.91], "O38": [9.43, 8.15, 3.22], "O66": [7.47, 8.08, 5.38], "O72": [1.64, 9.57, 5.5], "O84": [2.16, 7.58, 3.47], "Zn98": [9.53, 8.68, 5.09], "Pb105": [0.57, 8.73, 2.42]}}, {"charge": "−1", "unpaired_electrons": 0, "carriers": "on or beside the defect", "lowest_of_the_charges_tried_at_fermi_levels": "above 1.62 eV", "formation_energy_in_r2scan_ev": 2.69, "correction_included_in_hse06_ev": 0.04, "bonds_of_the_added_Pb": "O at 2.28, O at 2.41, O at 2.48, O at 2.52 Å", "other_minima": [{"uncorrected_energy_over_this_in_hse06_ev": 0.15, "unpaired_electrons": 0}], "unpaired_electrons_tried_in_either_method": [0, 2], "starts": {"HSE06": 2, "r²SCAN": 29}, "largest_force_ev_per_angstrom": 0.017, "relaxed_positions_of_atoms_that_moved_over_0.15_angstrom": {"Ga12": [8.96, 6.47, 2.54], "Ga13": [6.63, 7.74, 3.87], "In23": [3.08, 5.88, 2.5], "O31": [10.26, 5.48, 3.3], "O32": [5.27, 6.59, 4.34], "O37": [1.51, 9.49, 11.13], "O38": [9.27, 8.16, 3.23], "O66": [7.57, 8.09, 5.43], "O70": [7.24, 6.14, 2.95], "O84": [2.58, 7.31, 3.86], "Zn93": [5.11, 4.55, 7.03], "Zn98": [9.57, 8.68, 5.09], "Zn103": [3.79, 6.88, 5.43], "Pb105": [0.55, 8.71, 2.42]}}]}